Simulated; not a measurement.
{"series": "On InF₃(01-12), a reagent hands one acac to one In atom, and leaves with one of the surface's halogen atoms", "what_changes": "the reagent", "about": "These values are gathered from the members' own records, and the series may have further members that aren't given here. A pair of members is compared in the methods that have both. The methods disagree on it if two put it in opposite orders, each by more than any stated margin, and it's otherwise too close to tell if one is within that margin. Signs are counted likewise. A percentage is null where the mean size is within the margin. Agreement between methods doesn't show that they're right.", "quantities": [{"quantity": "the reaction energy, in eV", "methods_and_checks": ["A model of a step in thermal atomic layer etching. Materials and reagents are varied systematically, so this pair needn't be a known or workable etch. A star marks what is bound to the surface. Each gas is the one written molecule, though some would condense or form dimers, as those of Al and Ga do strongly. Plane-wave PAW DFT on slabs in the DFT code, with no zero-point terms. A learned potential proposed the structures, r²SCAN+rVV10 converged them, and any other method is a single point on those. This sort missed our check against the temperatures at which chlorosilanes begin to exchange Cl for F on fluoride powders, which tests only an order. Over 14 cases, the path's highest point over the free reagent in r²SCAN+rVV10 put 16 of 22 like pairs (73%) in the measured order, where the mark was 75% and chance gives 50%. No other reagent or sort of surface was tested. Si(CH₃)₄, which doesn't react, lay above SiCl₄ on 5 of the 5 fluorides that have both values, where the mark was 5 of 6. No single step's measured barrier was found. RPBE has no dispersion term, so can put a state that dispersion binds, as it does a large adsorbed molecule, far too high. The methods' agreement is therefore also counted without it. A search with twice the effort and another seed led DFT to a highest saddle or a product over 0.1 eV lower in 8 of 28 repeated cases (by up to 1.19 eV), and to another sort of outcome in 3. On bare oxides alone, it found a lower one in 4 of 7. "], "members": [{"member": "Hacac", "note": "F* + Hacac → acac* + HF. acac is acetylacetonate. The surface after is in the lowest form that was found with the ligand on that atom, and not the path's own. Its own record lists a doubt.", "r²SCAN+rVV10": -0.41, "rev-vdW-DF2": -0.32, "RPBE": 0.37, "HSE06-D3(BJ)": -0.41, "ωB97M-V": -0.48}, {"member": "Sn(acac)₂", "note": "F* + Sn(acac)₂ → acac* + SnF(acac). acac is acetylacetonate. Its own record lists a doubt.", "r²SCAN+rVV10": -0.64, "HSE06-D3(BJ)": -0.64, "rev-vdW-DF2": -0.58, "RPBE": -0.2, "ωB97M-V": -0.63}], "agreement": {"margin": 0.03, "all methods but RPBE": {"on_each_member's_sign": {"agree": 2, "disagree": 0}, "on_each_pair's_order": {"agree": 1, "disagree": 0}}, "all methods": {"on_each_member's_sign": {"agree": 1, "disagree": 1}, "on_each_pair's_order": {"agree": 1, "disagree": 0}}, "rev-vdW-DF2 against r²SCAN+rVV10": {"on_each_member's_sign": {"agree": 2, "disagree": 0}, "on_each_pair's_order": {"agree": 1, "disagree": 0}, "mean_difference": 0.075, "mean_absolute_difference_as_percent_of_the_mean_size": 14.3, "mean_absolute_difference_in_changes_between_members_as_percent_of_their_mean_size": 13.0}, "HSE06-D3(BJ) against r²SCAN+rVV10": {"on_each_member's_sign": {"agree": 2, "disagree": 0}, "on_each_pair's_order": {"agree": 1, "disagree": 0}, "mean_difference": 0.0, "mean_absolute_difference_as_percent_of_the_mean_size": 0.0, "mean_absolute_difference_in_changes_between_members_as_percent_of_their_mean_size": 0.0}, "ωB97M-V against r²SCAN+rVV10": {"on_each_member's_sign": {"agree": 2, "disagree": 0}, "on_each_pair's_order": {"agree": 1, "disagree": 0}, "mean_difference": -0.03, "mean_absolute_difference_as_percent_of_the_mean_size": 7.6, "mean_absolute_difference_in_changes_between_members_as_percent_of_their_mean_size": 34.8}, "RPBE against r²SCAN+rVV10": {"on_each_member's_sign": {"agree": 1, "disagree": 1}, "on_each_pair's_order": {"agree": 1, "disagree": 0}, "mean_difference": 0.61, "mean_absolute_difference_as_percent_of_the_mean_size": 116.2, "mean_absolute_difference_in_changes_between_members_as_percent_of_their_mean_size": 147.8}}}]}